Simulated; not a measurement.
{"formula": "LiNd4Ge4", "space_group": "Pnma", "property": "orbital make-up of the electronic states", "method": {"name": "r²SCAN, with Löwdin's projections of the states", "program": "our DFT code", "known_error": "In our tests on 61 crystals, our DFT code and VASP agreed within 0.05 eV on a centre and 1 point on a share nine times in ten, but another choice of orbitals often changes a share by 10 to 60% of itself, and typically moves a centre by 0.1 eV, or by 0.3 for an early metal's d and 0.7 for a metal's p."}, "notes": ["Our DFT code projects the states on free atoms' orbitals, made orthogonal by Löwdin's method, and our own script averages over energy, so counts and shares are approximate.", "A shell's centre is the mean energy of the middle 80% of its filled states, over all its element's atoms, and its marks are the means around their 10% and 90% points. Its count includes its share of the bonds, so a formally empty shell has one too.", "Energies are from the Fermi level, and states are counted down to −17 eV. A shell may have gaps between its marks, so its centre is a mean and needn't be a level. Weight in a distant band can pull a mark far out, and the centre too.", "Densities of states are of both spins, and are converged to about 5%, except beside narrow peaks and in dips. Those at the Fermi level are averaged over about 0.1 eV, so beside a steep edge they take in its tail.", "The rest of the states lies in shells that aren't named, such as most elements' outer s, or in no orbital, as between the atoms. Most metals' empty p shells aren't projected on, so their neighbours' counts and shares take in part of that weight.", "The d shell of Nd is wide enough to take in part of the neighbours' states, so its weight in the filled states and at the Fermi level can be too high.", "The remaining notes are on the crystal's structure and ground state.", "Nd is calculated as trivalent, with its 4f electrons held in the core, so their moment and levels are left out. Its PAW file is pslibrary's, regenerated with an added f projector that was set by agreement with VASP."], "structure": {"cell": {"a": 7.438, "b": 15.223, "c": 7.984}, "sites": [["Li", "4c", 0.1603, 0.25, 0.0322], ["Nd", "8d", 0.0267, 0.6019, 0.6898], ["Nd", "8d", 0.1756, 0.6277, 0.1797], ["Ge", "4c", 0.0155, 0.25, 0.5808], ["Ge", "4c", 0.2696, 0.25, 0.3695], ["Ge", "8d", 0.1567, 0.0361, 0.9684]], "relaxed_in": "r²SCAN", "starting_structure": "a calculated one from the Materials Project"}, "values": {"filled_shells": {"Nd 5d": {"electrons_per_atom": 2.1, "centre_eV": -2.07, "lower_mark_eV": -6.7, "upper_mark_eV": -0.5}, "Ge 4s": {"electrons_per_atom": 1.4, "centre_eV": -8.25, "lower_mark_eV": -9.7, "upper_mark_eV": -6.2}, "Ge 4p": {"electrons_per_atom": 3.0, "centre_eV": -2.1, "lower_mark_eV": -4.1, "upper_mark_eV": -1.0}}, "states_at_the_fermi_level_per_eV_per_atom": 0.41, "mean_states_per_eV_per_atom_in_ranges_from_the_fermi_level": {"−1.5 to 0 eV": 0.53, "−0.3 to 0 eV": 0.35, "0 to 0.3 eV": 0.45, "0 to 1.5 eV": 0.51}, "shares_at_the_fermi_level_percent": {"Nd 5d": 78, "Ge 4p": 15, "Ge 4s": 1, "the rest": 6}, "states_at_the_fermi_level_per_eV_per_atom_of_its_element": {"Nd 5d": 0.72, "Ge 4s": 0.006, "Ge 4p": 0.14}}, "ground_state": {"method": "r²SCAN", "program": "our DFT code", "energy_above_hull_meV_per_atom": 0, "magnetic_order_without_4f_moments": "none"}, "notes_on_the_results": {"notes": ["Within 1.5 eV of the Fermi level the density of states, per eV and atom and averaged over about 0.1 eV, is highest (1.06) at −1.15 eV. It stays above half of that from −2.73 to −0.83 eV, which reaches beyond those 1.5 eV. Within 1.5 eV of the Fermi level it is lowest (0.060) at −0.40 eV."]}, "run_times": {"this_property": ["Our DFT code, r²SCAN single point with density of states (36 atoms, 75 k-points, 405-point k-mesh for the density of states): 3.6 min on 16 vCPUs (AMD EPYC)."]}}